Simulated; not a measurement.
{"reaction": "[Ag(C₂O₄)(H₂O)₂]⁻ + C₂O₄²⁻ ⇌ [Ag(C₂O₄)₂(H₂O)]³⁻ + H₂O", "what": "Binding of C₂O₄²⁻, to give Ag(I) with 2 × oxalate, at a net charge of −3", "ligand": {"name": "oxalate", "as_a_neutral_molecule": "C₂H₂O₄", "SMILES_without_its_movable_protons,_and_with_its_donors_numbered": "[O-:1]C(=[O:2])C([O-:3])=[O:4]"}, "about": "An equilibrium in water at 25 °C and infinite dilution, of the sort that decides what wet etches, cleans and polishes dissolve and keep in solution. A complex here has one central atom, and is given in its lowest form found, with whatever number of bound waters that has. Ions and ligands are crossed to fill series, so many of these species would really precipitate, polymerise or react further, or form too slowly to be seen, and none of that is considered.", "series": ["Binding of C₂O₄²⁻, to give M(I) with 2 × oxalate, at a net charge of −3", "Binding of L, with a charge of −2, to give Ag(I) with 2 × L, at a net charge of −3", "Binding of C₂O₄²⁻, to give Ag(I) with n × oxalate, at a net charge of +1 − 2n"], "method": {"solvent": "There are two models of the water, both inside a continuum. The fuller one gives each solute 12 explicit outer waters, beyond any that are bound to its centre. The other has no outer waters. The continuum has no hydrogen bonds, and hydrates small or highly charged ions too weakly, so without outer waters a reaction that neutralises charge is often too favourable by many powers of ten.", "structures": "The learned potential OrbMol-v2, with a cheap continuum and corrections from DFT, searched the number of bound waters, the donors, the protons' places, the shape and the conformation. The lowest forms were then relaxed in B3LYP-D4 by PySCF, in C-PCM water with SMD's radii, with def2-SVP on H to F, def2-TZVP on heavier atoms (less the main groups' f functions), and diffuse functions on N, chalcogens and halogens. They were ranked by their free energy in ωB97M-V, the main method, less 8 kJ/mol for each bound water, which is our estimate of its gain from outer waters. The lowest was given outer waters, as were any close second and any likely form with one or two more bound waters, which may last only among outer ones. The lowest of those was then taken, by that method and the potential's vibrations, or by DFT's own where those were in doubt. It's used in every method. The model with no outer waters uses the form from which that cluster was begun, which needn't be its own lowest. Except under its clusters, a species is described below as it is with no outer waters.", "outer_waters": "The learned potential searched about 250 arrangements of the outer waters on that form, and B3LYP-D4 relaxed the whole of the likeliest cluster in which the solute keeps its protons and ligands. Its vibrations are from one-sided differences of DFT's forces, less the potential's estimate of their anharmonic error. A solute X has the chemical potential of X(H₂O)₁₂, less that of (H₂O)₁₂ at a twelfth of the liquid's concentration. One minimum so stands for the liquid's many arrangements. Bound waters may come off as it relaxes, which leaves more than 12 outer ones, and those further ones are subtracted at water's own chemical potential. The solute's conformation isn't searched again among the waters, so it may keep an inner hydrogen bond that they would really open. A free ligand, or an ion with only water's ligands, usually has the mean of two or three independent searches. Any CCSD(T) value with outer waters is ωB97M-V's, plus what CCSD(T) changes in the reaction without them, in which each proton is for this counted as H₃O⁺ less H₂O. There is none if a species has another form among the waters.", "free_energies": "All methods share the terms for nuclear motion: a rigid rotor with B3LYP-D4's unscaled harmonic vibrations, from differences of its forces, with Grimme's free-rotor entropy for modes under about 100 cm⁻¹. Small imaginary wavenumbers, which waters' nearly free turns often give, count as real. The terms include the spin's multiplicity and the symmetry number, which for a complex and its clusters is that of its donors on the nearest ideal polyhedron, halved if it's chiral and its ligand isn't. A linear complex has the whole molecule's, if that is larger. Other forms, conformers and orbital degeneracy aren't counted. Solutes are at 1 mol/L, and water is the pure liquid.", "energies": "Final energies are single points by PySCF, in the def2-TZVPD basis with density fitting, in SMD's continuum of water at 25 °C, with SMD18's radii for Br and I and at least 2 Å for each metal. Elements past Kr have def2's scalar-relativistic core potentials, and there is no other relativity, no spin–orbit coupling and no counterpoise correction. The second continuum is C-PCM, with 1.2 times the van der Waals radii (1.32 Å for H, and at least 2.4 Å for metals) and no surface tensions. The values in a vacuum are on the same structures. There most ions with two or more negative charges don't bind their last electrons, which only the basis holds in.", "water": "With outer waters, a water molecule's chemical potential is the step from (H₂O)₁₂ to (H₂O)₁₃, by the means of about 16 searches of each. Without them, it's that of one molecule in the continuum, at 55.34 mol/L.", "properties": "Charges, spins and Wiberg's bond orders are of ωB97M-V's orbitals in SMD, in intrinsic atomic orbitals that are built on the free atoms' Hartree–Fock orbitals. The frontier levels are that calculation's too, where the lowest empty one is often a diffuse state, and the dipole is about the centre of mass.", "tests": "Of 464 species that were searched again with twice the starts, 13 came out over 14 kJ/mol lower with outer waters, which is 2.5 powers of ten in a constant, and 13 as much higher. The largest fall was 25 kJ/mol. Of 925 searches of outer waters on ions that had several, 1 ended over 25 kJ/mol above their middle one, or the lower of two. Such a stray is left out, but wouldn't be noticed in a complex with a ligand, which nearly always has only one. In 189 reactions with no outer waters, ωB97M-V/def2-QZVPPD was 2.9 kJ/mol from the main method on average (4.2% of their free energies' mean size). In 189 reactions with no outer waters, ωB97M-V by Psi4 was 0.9 kJ/mol from the main method on average (1.3% of their free energies' mean size).", "runs": "The runs below include those on rival forms, whose warnings needn't apply to the forms that are used."}, "results": [{"model": "with 12 outer waters", "equation": "[Ag(C₂O₄)(H₂O)₂]⁻ + C₂O₄²⁻ ⇌ [Ag(C₂O₄)₂(H₂O)]³⁻ + H₂O", "known_error": "Against 553 binding constants that were measured, or follow from measured constants, ωB97M-V's values with 12 outer waters were 2.5 powers of ten off on average (50% of their mean size), with a mean error of +1.8. The other methods' average misses were: PBE0-D3(BJ) 3.3, r²SCAN-D4 2.9, CCSD(T) 2.5 (on 131). Between like-charged cases that differ only in the ion or the ligand, the 2741 changes were off by 67% of their measured mean size, and 92% of the 1754 of a power of ten or more had the right sign. Within one oxidation state, the 2708 changes were off by 67% of their measured mean size, and 92% of the 1736 of a power of ten or more had the right sign. The check of ωB97M-V, whose marks were 2 powers of ten, 50% and 85%, was missed. For the 172 with a ligand that we class, like this one, as binding by two donors, the mean error was +2.3, with a standard deviation of 1.8. For the 3 with this case's charges, the mean error was +1.6. For the 23 with this ion, the mean error was +0.3, with a standard deviation of 2.7. For the 9 with this ligand, the mean error was +1.9, with a standard deviation of 1.5.", "scatter": "Independent searches of one solute's outer waters scatter by about 6 kJ/mol, which here is a standard deviation of about 1.5 in the value.", "log₁₀ K of binding": {"ωB97M-V": -1.7, "PBE0-D3(BJ)": -1.3, "r²SCAN-D4": -1.6}, "agreement": "The 3 methods agree in sign, and span 0.4, or 24% of ωB97M-V's value. They share the structures and the model of the water, whose errors aren't in that spread."}, {"model": "with no outer waters", "equation": "[Ag(C₂O₄)(H₂O)₂]⁻ + C₂O₄²⁻ ⇌ [Ag(C₂O₄)₂]³⁻ + 2 H₂O", "known_error": "Against 553 binding constants that were measured, or follow from measured constants, ωB97M-V's values with no outer waters were 9.3 powers of ten off on average (185% of their mean size), with a mean error of +9.3. The other methods' average misses were: PBE0-D3(BJ) 10.0, r²SCAN-D4 10.1, LC-ωPBE-D3(BJ) 10.4, CCSD(T) 9.1 (on 188). Between like-charged cases that differ only in the ion or the ligand, the 2741 changes were off by 121% of their measured mean size, and 93% of the 1754 of a power of ten or more had the right sign. Within one oxidation state, the 2708 changes were off by 120% of their measured mean size, and 93% of the 1736 of a power of ten or more had the right sign. The check of ωB97M-V, whose marks were 2 powers of ten, 50% and 85%, was missed. For the 172 with a ligand that we class, like this one, as binding by two donors, the mean error was +9.8, with a standard deviation of 4.6. For the 3 with this case's charges, the mean error was +9.1. For the 23 with this ion, the mean error was +4.9, with a standard deviation of 3.1. For the 9 with this ligand, the mean error was +8.8, with a standard deviation of 1.9.", "log₁₀ K of binding": {"ωB97M-V": 3.5, "PBE0-D3(BJ)": 4.1, "r²SCAN-D4": 4.8, "LC-ωPBE-D3(BJ)": 3.9}, "agreement": "The 4 methods agree in sign, and span 1.3, or 37% of ωB97M-V's value. They share the structures and the model of the water, whose errors aren't in that spread.", "in_another_continuum": {"ωB97M-V in C-PCM": 5.4}}], "free_energy's_parts_kJ_per_mol": {"ωB97M-V energy in a vacuum": 151.7, "ωB97M-V SMD solvation": -169.1, "B3LYP-D4 nuclear motion, with spin and symmetry": -2.4, "total with no outer waters": -19.8, "ωB97M-V change to the model with outer waters": 29.7, "total with 12 outer waters": 9.9}, "species": [{"species": "[Ag(C₂O₄)(H₂O)₂]⁻", "spin": "singlet", "coordination_number": 4, "shape": "irregular, and nearest to tetrahedral", "bonds_to_the_centre": [{"donor": "carboxyl O of C₂O₄", "B3LYP-D4_lengths_Å": [2.341, 2.355], "ωB97M-V_bond_orders": [0.12, 0.11]}, {"donor": "H₂O", "B3LYP-D4_lengths_Å": [2.326, 2.573], "ωB97M-V_bond_orders": [0.13, 0.06]}], "ωB97M-V_charges_e": {"Ag": 0.75, "C₂O₄": -1.86, "H₂O, on average": 0.05}, "most_positive_proton": {"on": "O", "ωB97M-V_charge_e": 0.429, "B3LYP-D4_bond_length_Å": 0.971}, "ωB97M-V_levels_eV": {"highest filled": -8.902, "lowest empty": 0.468}, "ωB97M-V_dipole_D": 27.42, "ωB97M-V_SMD_solvation_energy_kJ_per_mol": -456.1, "B3LYP-D4_zero_point_energy_kJ_per_mol": 186.4, "symmetry_number": 2, "searched": {"relaxations by the learned potential": 660, "constitutions ranked by DFT": 51, "forms that DFT began to relax": 15}, "other_forms": [{"form": "[Ag(C₂O₄)(H₂O)]⁻", "spin": "singlet", "shape": "trigonal planar", "donors": {"carboxyl O of C₂O₄": 2, "H₂O": 1}, "free_energy_above_it_with_no_outer_waters_kJ_per_mol": {"ωB97M-V": -4.5, "PBE0-D3(BJ)": -6.2, "r²SCAN-D4": -2.9, "LC-ωPBE-D3(BJ)": -7.4}}, {"form": "[Ag(C₂O₄)(H₂O)]⁻", "spin": "singlet", "shape": "T-shaped", "donors": {"carboxyl O of C₂O₄": 2, "H₂O": 1}, "free_energy_above_it_with_no_outer_waters_kJ_per_mol": {"ωB97M-V": 4.0, "PBE0-D3(BJ)": -1.0, "r²SCAN-D4": 2.1, "LC-ωPBE-D3(BJ)": 2.8}}], "forms_compared_with_outer_waters": {"about": "Each is from its own search, and as DFT left it. Their free energies are by ωB97M-V and the learned potential's vibrations, and are unsure by about 10 kJ/mol. ", "forms": [{"form": "[Ag(C₂O₄)(H₂O)₂]⁻", "spin": "singlet", "shape": "tetrahedral", "donors": {"carboxyl O of C₂O₄": 2, "H₂O": 2}, "free_energy_kJ_per_mol": 0}, {"form": "[Ag(C₂O₄)(H₂O)]⁻", "spin": "singlet", "shape": "T-shaped", "donors": {"carboxyl O of C₂O₄": 2, "H₂O": 1}, "free_energy_kJ_per_mol": 0}]}, "its_clusters_with_outer_waters": [{"hydrogen_bonds_given_to_the_outer_waters": 4, "hydrogen_bonds_taken_from_them": 6, "ωB97M-V_charge_on_them_e": -0.15, "B3LYP-D4_bonds_to_the_centre_Å": {"carboxyl O of C₂O₄": [2.346, 2.39], "H₂O": [2.293, 2.517]}, "ωB97M-V_chemical_potential_less_that_with_no_outer_waters_kJ_per_mol": -6.7}]}, {"species": "C₂O₄²⁻", "spin": "singlet", "ωB97M-V_most_negative_donor's_charge_e": -0.78, "ωB97M-V_levels_eV": {"highest filled": -8.676, "lowest empty": 1.176}, "ωB97M-V_dipole_D": 0.0, "ωB97M-V_SMD_solvation_energy_kJ_per_mol": -932.7, "B3LYP-D4_zero_point_energy_kJ_per_mol": 61.3, "symmetry_number": 4, "searched": {"relaxations by the learned potential": 176, "constitutions ranked by DFT": 1, "forms that DFT began to relax": 2}, "its_clusters_with_outer_waters": [{"hydrogen_bonds_given_to_the_outer_waters": 0, "hydrogen_bonds_taken_from_them": 8, "ωB97M-V_charge_on_them_e": -0.58, "ωB97M-V_chemical_potential_less_that_with_no_outer_waters_kJ_per_mol": -24.8}, {"hydrogen_bonds_given_to_the_outer_waters": 0, "hydrogen_bonds_taken_from_them": 8, "ωB97M-V_charge_on_them_e": -0.53, "ωB97M-V_chemical_potential_less_that_with_no_outer_waters_kJ_per_mol": -19.6}, {"hydrogen_bonds_given_to_the_outer_waters": 0, "hydrogen_bonds_taken_from_them": 8, "ωB97M-V_charge_on_them_e": -0.59, "ωB97M-V_chemical_potential_less_that_with_no_outer_waters_kJ_per_mol": -25.5}]}, {"species": "[Ag(C₂O₄)₂]³⁻", "spin": "singlet", "coordination_number": 3, "shape": "irregular, and nearest to T-shaped", "bonds_to_the_centre": [{"donor": "carboxyl O of C₂O₄", "B3LYP-D4_lengths_Å": [2.188, 2.267, 2.414], "ωB97M-V_bond_orders": [0.21, 0.14, 0.09]}], "ωB97M-V_charges_e": {"Ag": 0.7, "C₂O₄, on average": -1.85}, "ωB97M-V_levels_eV": {"highest filled": -8.742, "lowest empty": 0.85}, "ωB97M-V_dipole_D": 6.58, "ωB97M-V_SMD_solvation_energy_kJ_per_mol": -1496.2, "B3LYP-D4_zero_point_energy_kJ_per_mol": 129.2, "symmetry_number": 1, "searched": {"relaxations by the learned potential": 308, "constitutions ranked by DFT": 25, "forms that DFT began to relax": 9}, "other_forms": [{"form": "[Ag(C₂O₄)₂]³⁻", "spin": "singlet", "shape": "tetrahedral", "donors": {"carboxyl O of C₂O₄": 4}, "free_energy_above_it_with_no_outer_waters_kJ_per_mol": {"ωB97M-V": -2.5, "PBE0-D3(BJ)": 3.1, "r²SCAN-D4": 3.2, "LC-ωPBE-D3(BJ)": -1.7}}], "B3LYP-D4_harmonic_wavenumbers_cm⁻¹": "8 17 25 30 49 62 67 95 124 136 198 278 325 346 464 476 496 567 750 760 824 831 863 886 911 1331 1341 1454 1491 1577 1586 1608 1619", "B3LYP-D4_atoms_Å": "Ag 0.000 0.000 0.000; O -1.811 0.794 2.350; C -2.355 -0.172 1.778; O -1.892 -0.792 0.762; C -3.704 -0.690 2.316; O -4.741 -0.170 1.827; O -3.651 -1.580 3.204; O 2.212 -0.138 -0.474; C 2.769 0.803 -1.120; O 3.975 0.831 -1.438; C 1.863 2.024 -1.550; O 0.637 1.966 -1.248; O 2.420 2.964 -2.158", "forms_compared_with_outer_waters": {"about": "Each is from its own search, and as DFT left it. Their free energies are by ωB97M-V and the learned potential's vibrations, and are unsure by about 10 kJ/mol. ", "forms": [{"form": "[Ag(C₂O₄)₂(H₂O)]³⁻", "spin": "singlet", "shape": "tetrahedral", "donors": {"carboxyl O of C₂O₄": 3, "H₂O": 1}, "free_energy_kJ_per_mol": 0}, {"form": "[Ag(C₂O₄)₂]³⁻", "spin": "singlet", "shape": "tetrahedral", "donors": {"carboxyl O of C₂O₄": 4}, "free_energy_kJ_per_mol": 7}]}, "its_clusters_with_outer_waters": [{"its_form_in_this_cluster": {"form": "[Ag(C₂O₄)₂(H₂O)]³⁻", "spin": "singlet", "shape": "tetrahedral", "donors": {"carboxyl O of C₂O₄": 3, "H₂O": 1}}, "hydrogen_bonds_given_to_the_outer_waters": 1, "hydrogen_bonds_taken_from_them": 10, "ωB97M-V_charge_on_them_e": -0.67, "B3LYP-D4_bonds_to_the_centre_Å": {"carboxyl O of C₂O₄": [2.235, 2.36, 2.376], "H₂O": [2.727]}, "ωB97M-V_chemical_potential_less_that_with_no_outer_waters_kJ_per_mol": -18.4}], "the_first_cluster's_B3LYP-D4_atoms_Å": "Ag 0.000 0.000 0.000; O -1.512 0.842 2.594; C -1.975 -0.263 2.246; O -1.582 -0.957 1.256; C -3.121 -0.869 3.075; O -4.295 -0.557 2.750; O -2.790 -1.625 4.027; O 1.813 -0.647 -1.392; C 2.646 0.247 -1.712; O 3.629 0.097 -2.471; C 2.422 1.678 -1.095; O 1.428 1.847 -0.347; O 3.259 2.569 -1.393; O -4.958 0.682 0.416; H -4.727 0.279 1.292; H -5.921 0.595 0.348; O -6.420 -1.401 4.337; H -5.705 -1.080 3.740; H -5.918 -1.932 4.990; O 1.980 -3.190 -2.446; H 2.803 -3.074 -2.965; H 1.872 -2.297 -2.039; O -0.226 -1.749 4.882; H -1.152 -1.766 4.528; H -0.059 -2.647 5.204; O -3.365 -1.181 -0.894; H -4.024 -0.527 -0.562; H -2.770 -1.288 -0.122; O -0.510 0.215 6.769; H -1.032 -0.153 7.498; H -0.376 -0.544 6.147; O -4.445 -2.727 5.897; H -3.844 -2.353 5.204; H -4.411 -3.686 5.766; O 2.963 5.070 -0.336; H 3.702 5.570 -0.713; H 3.059 4.159 -0.715; O -2.127 1.857 5.126; H -1.581 1.301 5.723; H -1.938 1.507 4.227; O -1.499 0.314 -2.256; H -2.210 -0.244 -1.853; H -0.996 -0.291 -2.820; O 4.306 -2.209 -3.745; H 4.071 -1.374 -3.262; H 5.147 -2.492 -3.357; O 5.550 2.654 -2.891; H 4.715 2.539 -2.374; H 5.797 3.579 -2.749"}], "run_times": ["a search by a learned potential (OrbMol-v2, with a cheap continuum), with single points by B3LYP-D4 in C-PCM water in PySCF (13 atoms): 116 s on 16 vCPUs (Intel Xeon).", "relaxation of the likeliest forms by B3LYP-D4 in C-PCM water, in PySCF, 3 runs (13 to 19 atoms): 462 to 1,051 s each on 8 vCPUs (AMD EPYC, Intel Xeon).", "a search by a learned potential (OrbMol-v2, with a cheap continuum), with single points and forces by B3LYP-D4 in C-PCM water in PySCF, 3 runs (13 to 19 atoms): 150 to 329 s each on 16 vCPUs (AMD EPYC, Intel Xeon).", "a search by a learned potential (OrbMol-v2, with a cheap continuum), with single points by B3LYP-D4 in C-PCM water in PySCF, 2 runs (3 to 6 atoms): 18 to 52 s each on 8 vCPUs (AMD EPYC).", "relaxation of the likeliest forms by B3LYP-D4 in C-PCM water, in PySCF, 2 runs (3 to 6 atoms): 17 to 27 s each on 4 vCPUs (AMD EPYC).", "vibrations by B3LYP-D4 in C-PCM water, in PySCF, 4 runs (3 to 10 atoms): 5 to 453 s each on 4 vCPUs (AMD EPYC, Intel Xeon).", "def2-TZVPD single points in PySCF, in four functionals in SMD water, and in ωB97M-V also in C-PCM and a vacuum, 10 runs (3 to 13 atoms): 11 to 769 s each on 4 vCPUs (AMD EPYC, Intel Xeon).", "vibrations by B3LYP-D4 in C-PCM water, in PySCF, 3 runs (13 atoms): 137 to 197 s each on 16 vCPUs (AMD EPYC).", "a search of outer waters by a learned potential (OrbMol-v2, with a cheap continuum), 7 runs (42 to 49 atoms): 415 to 903 s each on 32 vCPUs (AMD EPYC, Intel Xeon).", "relaxation with outer waters by B3LYP-D4 in C-PCM water, in PySCF, 7 runs (42 to 49 atoms): 540 to 2,362 s each on 16 vCPUs (AMD EPYC, Intel Xeon).", "def2-TZVPD single points in PySCF, in three functionals in SMD water, 5 runs (42 to 49 atoms): 539 to 1,124 s each on 16 vCPUs (AMD EPYC).", "vibrations with outer waters by B3LYP-D4 in C-PCM water, in PySCF, 7 runs (42 to 49 atoms): 1,340 to 1,994 s each on 32 vCPUs (AMD EPYC, Intel Xeon).", "def2-TZVPD single points in PySCF, in three functionals in SMD water, 2 runs (49 atoms): 598 to 814 s each on 32 vCPUs (AMD EPYC)."]}